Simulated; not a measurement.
{"formula": "Nd10S19", "space_group": "P4_2/n", "property": "doping limits", "method": {"name": "r²SCAN supercells of the charged native defects, at one k-point, corrected for their size, and set against HSE06's band edges", "program": "VASP 6.6.1, with our DFT code for the band edges and the permittivity, and pydefect 0.10.1 for the correction", "known_error": "Where two crystals' limits differed by 0.75 eV or more, the one with the lower value had reached the higher measured carrier density in 26 of 26 p-type pairs, mostly against three oxides, and 36 of 47 n-type ones, and in wide gaps the limits can be too hopeful by 0.7 eV or more."}, "notes": ["A limit is the Fermi level at which the first of these native defects costs nothing, and says nothing of whether a dopant dissolves or is shallow.", "The remaining notes are on the crystal's structure and ground state.", "Nd is calculated as trivalent, with its 4f electrons held in the core, so their moment and levels are left out. Its PAW file is pslibrary's, regenerated with an added f projector that was set by agreement with VASP."], "values": {"host_band_gap_eV": 1.19, "p_type_limit_above_valence_band_eV": -0.1, "n_type_limit_below_conduction_band_eV": -0.22, "growth_for_these_limits": "the best for each doping"}, "structure": {"origin_choice": 2, "cell": {"a": 8.967, "c": 16.221}, "sites": [["Nd", "4e", 0.75, 0.25, 0.1142], ["Nd", "8g", 0.0408, 0.1517, 0.3774], ["Nd", "8g", 0.0557, 0.1455, 0.8973], ["S", "2a", 0.25, 0.25, 0.25], ["S", "4e", 0.75, 0.25, 0.4342], ["S", "8g", 0.0298, 0.6978, 0.2509], ["S", "8g", 0.049, 0.1517, 0.0737], ["S", "8g", 0.0532, 0.1482, 0.5619], ["S", "8g", 0.0779, 0.612, 0.7501]], "relaxed_in": "r²SCAN", "starting_structure": "a calculated one from the Materials Project"}, "ground_state": {"method": "r²SCAN", "program": "our DFT code", "energy_above_hull_meV_per_atom": 0, "magnetic_order_without_4f_moments": "none"}, "notes_on_the_results": {"notes": ["The limits are from vacancies of Nd and S; the vacancy of a whole S₂ group; interstitial Nd and S; the antisites Nd on S and S on Nd. Of the sites of S, only three were calculated. Net charges are in brackets, with any spin. The elements' usual charges are no guide here, so each is taken with its electrons paired at growing charges of both signs, up to one that is too great for it, and beyond 4 only as far as its ions' full charges lead. One that involves only Nd keeps its usual charge, though. Unpaired electrons are tried where one of those states has a level for them. A listed state needn't be the defect's stable one anywhere in the gap, and at a high charge may include carriers that the host traps beside it. A defect that rebuilds its bonds in a way that wasn't calculated may cost less, which would make a limit too hopeful. No group was calculated as an interstitial. The supercell has 116 atoms, and its images lie 12.7 Å apart. There, at one mean-value k-point, away from Γ, VASP relaxed 121 defect structures with PBEsol, and then, with r²SCAN, each defect's best at each charge that it held. A relaxation stops, often at its first step in the second functional, once it is predicted to gain under 4 meV more in the first or 8 meV in the second, and that gain is counted. One that runs out of steps may have up to 50 meV left. The size correction (after Kumagai and Oba) uses a static permittivity of 15.8 to 18.9 by axis.", "Aligned by the mean electrostatic potential, HSE06's valence-band top lies 0.39 eV below r²SCAN's, and its conduction-band bottom 0.06 eV above r²SCAN's, whose gap is 0.75 eV with the supercell's settings. The 4f electrons of Nd are held in the core, so any band edge, level or trapping that they would bring is left out. The chemical potentials are bounded by the crystal's competing phases, calculated in our DFT code with r²SCAN at 0 K. Any lower form of its own formula is ignored.", "p-type limit: −0.10 eV, counted from the valence-band top into the gap, and so inside the band. Only with the Fermi level there would the S₂ vacancy (2+) and interstitial S (2+) cost nothing. By HSE06's edges that is too near the edge to tell whether p-type doping is hindered. This is in the growth that favours p-type doping most, with chemical potentials, counted from the elements at 0 K, of −5.73 eV for Nd and −0.18 eV for S.", "In that growth, with the Fermi level at the valence-band top, the formation energies, in the order in which the donors would pin it, are 0.20 eV for the S₂ vacancy (2+), 0.20 eV for interstitial S (2+), 0.54 eV for the S vacancy (2+), 0.72 eV for interstitial S (+, spin 1/2), 4.04 eV for Nd on S (5+), 2.59 eV for S on Nd (3+), 3.31 eV for interstitial Nd (3+), 4.64 eV for Nd on S (4+, spin 1/2), 2.33 eV for S on Nd (2+, spin 1/2), 3.61 eV for Nd on S (3+), 1.61 eV for the S vacancy (+, spin 1/2), 4.50 eV for Nd on S (2+, spin 1/2), 2.73 eV for S on Nd (+) and 5.92 eV for Nd on S (+). Where a defect costs more at a greater charge, by these energies it never takes that charge with the Fermi level in the gap. Around the S₂ vacancy (2+), its 2 nearest Nd (at first 2.68 to 2.77 Å away) move about 0.2 Å outwards, and its 2 nearest S (at first 3.11 to 3.26 Å away) move by 0.1 to 0.4 Å inwards, counted from where the group's middle was.", "n-type limit: −0.22 eV, counted from the conduction-band bottom into the gap, and so inside the band. Only with the Fermi level there would the Nd vacancy (3−) cost nothing. By HSE06's edges that is too near the edge to tell whether n-type doping is hindered. This is in the growth that favours n-type doping most, with chemical potentials, counted from the elements at 0 K, of −5.60 eV for Nd and −0.25 eV for S, in equilibrium with solid Nd₂S₃ from the Materials Project.", "In that growth, with the Fermi level at the conduction-band bottom, the formation energies, in the order in which the acceptors would pin it, are 0.66 eV for the Nd vacancy (3−), 1.84 eV for S on Nd (3−), 1.38 eV for the Nd vacancy (2−, spin 1/2), 1.91 eV for S on Nd (2−, spin 1/2), 1.95 eV for S on Nd (−), 4.16 eV for interstitial S (2−) and 6.58 eV for Nd on S (−). Around the Nd vacancy (3−), its 8 nearest S (at first 2.86 to 3.12 Å away) move about 0.05 Å outwards.", "The S vacancy (4+), the S vacancy (3+), the S₂ vacancy (4+), the S₂ vacancy (3+), interstitial S (4+) and interstitial S (3+) are left out, since each doesn't hold that charge here, and takes electrons from the valence band or from distant atoms. Interstitial Nd (2+), the S vacancy (2−), the S vacancy (−), the S₂ vacancy (2−), the S₂ vacancy (−), interstitial S (4−), interstitial S (−), interstitial S (3−), Nd on S (3−), Nd on S (2−), S on Nd (5−) and S on Nd (4−) are left out, since each doesn't hold that charge here, and gives electrons to the conduction band or to distant atoms. Whether a defect holds a charge was tested only in PBEsol or r²SCAN, so a state that is left out might be held with the Fermi level between r²SCAN's band edge and HSE06's. Both limits lie beyond r²SCAN's own band edges, so such a state could pin the Fermi level sooner. A hole or an electron in a wide orbital that is made of a band's own states is taken to move with that band's edge from r²SCAN to HSE06. The formation energies above include that change, which is 0.06 eV for the S vacancy (+, spin 1/2), 0.11 eV for Nd on S (+), 0.06 eV for Nd on S (4+, spin 1/2), 0.77 eV for S on Nd (+), 0.77 eV for S on Nd (3+), 0.39 eV for S on Nd (2+, spin 1/2) and 0.39 eV for the Nd vacancy (2−, spin 1/2).", "The remaining notes are on the crystal's structure and ground state.", "At its size, the gap in r²SCAN is typically 20 to 40% too narrow, by our tests, and can be under half the real one."]}, "run_times": {"this_property": ["Our DFT code, r²SCAN single point (58 atoms, 8 k-points): 35 s on 4 vCPUs (AMD EPYC).", "Our DFT code, HSE06 single point (58 atoms, 4 k-points): 3.5 min on 32 vCPUs (AMD EPYC).", "Our DFT code, r²SCAN single point with band energies (58 atoms, 18 k-points, bands at 4 k-points): 19 s on 16 vCPUs (AMD EPYC).", "Our DFT code, r²SCAN DFPT Γ-point phonons, permittivity and Born charges with their ground state (58 atoms, 36 k-points, 144-point k-mesh for the field's response in a reduced basis): 18 min on one H100 GPU.", "pydefect, finite-size charge corrections, 143 runs: 2 to 5 s each on 4 vCPUs, summing to 6.1 min.", "Its runs, timed or not, include those on the perfect crystal, and any on an element, but not those behind its hull of competing phases."]}}